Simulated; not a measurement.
{"formula": "Ca(ClO2)2", "space_group": "Ccce", "property": "effective masses", "method": {"name": "r²SCAN+rVV10 without spin–orbit coupling or phonons, as the bare bands' conductivity masses, averaged over each edge's carriers at 300 K", "program": "The DFT code and BoltzTraP2 26.3.1", "known_error": "We have no test on bands as narrow as its holes', whose masses depend strongly on the functional, and whose real carriers often hop as small polarons, while in our tests the electrons' masses of 12 semiconductors were 8% off HSE06's."}, "notes": ["The layers lie in the ac plane.", "A carrier's mass is the harmonic mean over directions.", "The distance to the next band is the least at one k-point, among the states within 0.1 eV of the edge.", "Coordinates of k are in the reciprocal axes of the conventional cell.", "The remaining notes are on the crystal's structure and ground state.", "The gap in r²SCAN+rVV10 is typically 20 to 30% too narrow, by our tests."], "structure": {"origin_choice": 2, "cell": {"a": 5.709, "b": 12.113, "c": 5.67}, "sites": [["Ca", "4a", 0, 0.25, 0.25], ["Cl", "8f", 0, 0.5758, 0.25], ["O", "16i", 0.1619, 0.1498, 0.5909]], "relaxed_in": "r²SCAN+rVV10", "starting_structure": "a measured one from the Crystallography Open Database"}, "values": {"electron_mass_mₑ": 0.76, "electron_masses_by_direction_mₑ": {"along c": 0.63, "along a": 0.66, "along b": 1.2}, "electron_mass_within_layers_mₑ": 0.64, "electron_density_of_states_mass_mₑ": 0.77, "effective_density_of_conduction_states_at_300_K_per_cm3": 1.7e+19, "conduction_bottom_at": "zone-boundary point k = (0, 1, 0)", "distance_to_the_next_conduction_band_eV": 0.77, "hole_mass_mₑ": 3.9, "hole_masses_by_direction_mₑ": {"along a": 2.4, "along b": 3.6, "along c": 17}, "hole_mass_within_layers_mₑ": 4.2, "hole_density_of_states_mass_mₑ": 6.4, "effective_density_of_valence_states_at_300_K_per_cm3": 4.1e+20, "valence_top_at": "near k = (0, 0, 0.22)", "distance_to_the_next_valence_band_eV": 0.0}, "ground_state": {"method": "r²SCAN+rVV10", "program": "dft", "energy_above_hull_meV_per_atom": 232, "magnetic_order": "none"}, "notes_on_the_results": {"notes": ["The remaining notes are on the crystal's structure and ground state.", "Its volume ends 6% smaller than in the measured structure from which it began. The calculation leaves out thermal and zero-point expansion."]}, "run_times": {"this_property": ["r²SCAN+rVV10 single point with band energies, 5 runs (14 atoms, 48 k-points): from 6 s (bands at 58 k-points) to 16 s (bands at 320 k-points) on 16 vCPUs (AMD EPYC), summing to 60 s.", "r²SCAN+rVV10 single point with band energies (14 atoms, 48 k-points, bands at 1 k-point): 10 s on 4 vCPUs (AMD EPYC).", "BoltzTraP2, band interpolation and Boltzmann transport (14 atoms, 5 bands, 427 irreducible k-points): 5 s on 4 vCPUs (AMD EPYC).", "Together these used 17 vCPU-minutes."]}}